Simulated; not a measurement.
{"formula": "Sc4Co2Pd", "space_group": "R-3m", "property": "a calculation that gave no result", "of": {"calculation": "the spins' linear response", "settings": {"transition": "Néel", "functional": "r2SCAN"}}, "method": {"name": "the spins' linear response, for the crystal as relaxed in r²SCAN", "program": "dft"}, "notes": ["The remaining notes are on the crystal's structure and ground state.", "r²SCAN puts the magnetic metals Cr, Fe and Co too low in energy beside many of their compounds, so one that has been made can seem unstable, most of all where that element is among its competing phases."], "caution": "The crystal's structure or ground state is in some doubt; see the notes after the results.", "structure": {"cell": {"a": 4.47, "c": 21.605}, "sites": [["Sc", "6c", 0, 0, 0.1297], ["Sc", "6c", 0, 0, 0.3813], ["Co", "6c", 0, 0, 0.2534], ["Pd", "3a", 0, 0, 0]], "relaxed_in": "r²SCAN", "starting_structure": "a calculated one from the Alexandria database"}, "ground_state": {"method": "r²SCAN", "program": "dft", "energy_above_hull_meV_per_atom": 115, "magnetic_order": "antiferromagnetic"}, "notes_on_the_results": {"notes": ["The calculation in r²SCAN gave no ordering temperature. The response couldn't be completed, as happens where a moment dies on the finer mesh or the state is unstable, so there are no values.", "The remaining notes are on the crystal's structure and ground state.", "Only some starts reach its moments, and DFT often gives such a metal moments that the real one lacks, so this one's may not be real.", "In its magnetic order, a distortion strains the crystal by up to 0.6% and shifts atoms by up to 0.01 Å, which is averaged out in the structure that is given."]}, "run_times": {"this_calculation": ["r²SCAN single point (14 atoms, 72 k-points, spin-polarised, light settings): 23 s on 4 vCPUs (AMD EPYC).", "r²SCAN single point with exchange couplings, stopped by an error (14 atoms, 432 k-points, spin-polarised): 2.2 min on 32 vCPUs (AMD EPYC).", "Together these used 73 vCPU-minutes."]}}